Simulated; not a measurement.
{"formula": "BaScIn2", "space_group": "P4/mmm", "property": "orbital make-up of the electronic states", "method": {"name": "r²SCAN, with Löwdin's projections of the states", "program": "our DFT code", "known_error": "In our tests on 61 crystals, our DFT code and VASP agreed within 0.05 eV on a centre and 1 point on a share nine times in ten, but another choice of orbitals often changes a share by 10 to 60% of itself, and typically moves a centre by 0.1 eV, or by 0.3 for an early metal's d and 0.7 for a metal's p."}, "notes": ["Our DFT code projects the states on free atoms' orbitals, made orthogonal by Löwdin's method, and our own script averages over energy, so counts and shares are approximate.", "A shell's centre is the mean energy of the middle 80% of its filled states, over all its element's atoms, and its marks are the means around their 10% and 90% points. Its count includes its share of the bonds, so a formally empty shell has one too.", "Energies are from the Fermi level, and states are counted down to −17 eV. A shell may have gaps between its marks, so its centre is a mean and needn't be a level. Weight in a distant band can pull a mark far out, and the centre too.", "Densities of states are of both spins, and are converged to about 5%, except beside narrow peaks and in dips. Those at the Fermi level are averaged over about 0.1 eV, so beside a steep edge they take in its tail.", "The rest of the states lies in shells that aren't named, such as most elements' outer s, or in no orbital, as between the atoms. Most metals' empty p shells aren't projected on, so their neighbours' counts and shares take in part of that weight.", "The empty d shell of Ba is projected on for the shares, and not for the counts.", "The d shells of Ba and Sc are wide enough to take in part of the neighbours' states, so their weight in the filled states and at the Fermi level can be too high.", "These states are calculated without spin–orbit coupling, which would split Ba 5p and In 5p."], "values": {"filled_shells": {"Ba 5p": {"electrons_per_atom": 5.9, "centre_eV": -14.25, "lower_mark_eV": -14.9, "upper_mark_eV": -13.9}, "Sc 3d": {"electrons_per_atom": 1.8, "centre_eV": -1.57, "lower_mark_eV": -5.0, "upper_mark_eV": -0.2}, "In 5s": {"electrons_per_atom": 1.4, "centre_eV": -5.41, "lower_mark_eV": -7.3, "upper_mark_eV": -2.4}, "In 5p": {"electrons_per_atom": 2.6, "centre_eV": -1.94, "lower_mark_eV": -5.7, "upper_mark_eV": -0.6}}, "states_at_the_fermi_level_per_eV_per_atom": 0.74, "mean_states_per_eV_per_atom_in_ranges_from_the_fermi_level": {"−1.5 to 0 eV": 0.64, "−0.3 to 0 eV": 0.62, "0 to 0.3 eV": 0.73, "0 to 1.5 eV": 1.05}, "shares_at_the_fermi_level_percent": {"Sc 3d": 36, "In 5p": 30, "Ba 5d": 24, "In 5s": 5, "the rest": 5}, "states_at_the_fermi_level_per_eV_per_atom_of_its_element": {"Ba 5d": 0.7, "Sc 3d": 1.06, "In 5s": 0.073, "In 5p": 0.44}}, "structure": {"cell": {"a": 3.816, "c": 8.056}, "sites": [["Ba", "1a", 0, 0, 0], ["Sc", "1b", 0, 0, 0.5], ["In", "2h", 0.5, 0.5, 0.307]], "relaxed_in": "r²SCAN", "starting_structure": "a calculated one from the Alexandria database"}, "ground_state": {"method": "r²SCAN", "program": "our DFT code", "energy_above_hull_meV_per_atom": 62, "magnetic_order": "none"}, "notes_on_the_results": {"notes": ["Within 1.5 eV of the Fermi level the density of states, per eV and atom and averaged over about 0.1 eV, is highest (1.58) at +0.95 eV. Within 1.5 eV of the Fermi level it is lowest (0.46) at −0.45 eV."]}, "run_times": {"this_property": ["Our DFT code, r²SCAN single point with density of states, 2 runs (4 atoms, 405 k-points, 2,312-point k-mesh for the density of states): 23 to 25 s each on 4 vCPUs (AMD EPYC).", "Of these, the runs added for the analysis of the shells (methods run: r²SCAN) used 1.7 vCPU-minutes.", "Of these, the runs added for the analysis of the Fermi level (methods run: r²SCAN) used 92 vCPU-seconds.", "A calculation may also rest on runs that weren't added for it."]}}